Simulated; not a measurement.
{"formula": "BaNp(PO4)2", "space_group": "C2/c", "property": "effective masses", "method": {"name": "r²SCAN without spin–orbit coupling or phonons, as the bare bands' conductivity masses, averaged over each edge's carriers at 300 K", "program": "The DFT code and BoltzTraP2 26.3.1"}, "notes": ["A carrier's mass is the harmonic mean over directions.", "The distance to the next band is the least at one k-point, among the states within 0.1 eV of the edge.", "The moments are held in their order, which a real crystal may have lost at 300 K. Another order, even of nearly the same energy, can halve or double a heavy mass.", "Values are capped at 50 mₑ. A heavier mass is only rough, and the interpolation's noise can make it far too light.", "In reality an actinide's 5f bands are much changed by spin–orbit coupling and by correlation, which are left out, so the figures for any edge that is made of them are only a rough guide.", "Coordinates of k are in the reciprocal axes of the conventional cell.", "The remaining notes are on the crystal's structure and ground state.", "A partly filled 5f shell has several states in r²SCAN, and a calculation can end in one that is up to 0.1 eV per atom above the lowest, with another gap and another ranking of the magnetic orders.", "The ground state's moments on neptunium are the spins alone, without the orbital moments that spin–orbit coupling brings. The real moments on neptunium, and their order, may be quite different, or they may vanish.", "r²SCAN puts the filled 5f levels of neptunium too high and the empty ones too low, so the real gap may be much wider than r²SCAN's, as it was by 1.5 to 2 eV in our tests of three dioxides.", "With spin–orbit coupling a gap in r²SCAN is usually too narrow, so it needn't be nearer the real one than the gap without.", "r²SCAN can choose the wrong magnetic order, or give one to a crystal that really has none."], "caution": "Some of these results are doubtful; see the notes after them.", "values": {"electron_mass_mₑ": "over 50", "electron_masses_by_direction_mₑ": {"along a": "over 50", "along b": "over 50", "normal to the ab plane": "over 50"}, "electron_density_of_states_mass_mₑ": 27, "effective_density_of_conduction_states_at_300_K_per_cm3": 3.5e+21, "conduction_bottom_at": "zone-boundary point k = (1, 0, −0.5)", "distance_to_the_next_conduction_band_of_its_spin_eV": 0.28, "hole_mass_mₑ": 35, "hole_masses_by_direction_mₑ": {"along b": 12, "at 3° from a": "over 50", "at 3° from the normal to the ab plane": "over 50"}, "hole_density_of_states_mass_mₑ": 20, "effective_density_of_valence_states_at_300_K_per_cm3": 2.2e+21, "valence_top_at": "zone-boundary point k = (1, 0, 0)", "distance_to_the_next_valence_band_of_its_spin_eV": 0.0}, "structure": {"cell": {"a": 12.659, "b": 5.401, "c": 9.46, "beta": 102.44}, "sites": [["Ba", "4c", 0.25, 0.25, 0], ["Np", "4e", 0, 0.1855, 0.25], ["P", "8f", 0.0874, 0.2615, 0.6107], ["O", "8f", 0.0316, 0.1858, 0.9099], ["O", "8f", 0.1089, 0.4843, 0.1849], ["O", "8f", 0.1218, 0.2809, 0.4639], ["O", "8f", 0.1508, 0.0521, 0.7034]], "relaxed_in": "r²SCAN", "starting_structure": "a calculated one from the Materials Project"}, "ground_state": {"method": "r²SCAN", "program": "dft", "energy_above_hull_meV_per_atom": 0, "magnetic_order": "antiferromagnetic", "kind_of_order_is_decided_in_this_method": false}, "notes_on_the_results": {"notes": ["Electrons, whose edge lies at the zone-boundary point k = (1, 0, −0.5): 170 mₑ along a, 370 along b and 15000 normal to the ab plane, with a harmonic mean of 340. Their density-of-states mass, with all bands and valleys, is 27.1 mₑ. At the edge's own wavevector, the next band of its spin lies 0.37 eV higher. Among the states within 0.1 eV of the edge, that vertical distance falls to about 0.28 eV.", "The valence band comes within 0.02 eV of its top at the zone-boundary point k = (1, 0, −0.5) too.", "Holes, whose edge lies at the zone-boundary point k = (1, 0, 0): 12.2 mₑ along b, 350 at 3° from a and 1600 at 3° from the normal to the ab plane, with a harmonic mean of 35.0. Their band comes within 0.02 eV of that edge at the zone-boundary point k = (1, 0, −0.5), where the gap counts as direct. Their density-of-states mass, with all bands and valleys, is 19.6 mₑ. At the edge's own wavevector, the next band of its spin lies 0.06 eV lower. Among the states within 0.1 eV of the edge, that vertical distance falls to zero.", "HSE06 puts the conduction bottom at zone-boundary point k = (1, 0, 0), so the electrons' masses may differ from these.", "The gap of these bands, 1.69 eV, is well under HSE06's, 3.85, so their edges may be other states than the real ones, or have other shapes.", "The remaining notes are on the crystal's structure and ground state.", "The magnetic order is undecided, since the lowest states are too close to rank with confidence.", "The gap depends on the order: in r²SCAN and on the same k-points, another state, with a net moment of 3.0 μB per formula unit, has a gap that is 0.12 eV narrower."], "on_the_method": {"known_error": "We have no test on magnets or on bands as narrow as its electrons' and holes', whose masses depend strongly on the functional, and whose real carriers often hop as small polarons."}}, "run_times": {"this_property": ["r²SCAN single point with band energies, 4 runs (24 atoms, 120 k-points, spin-polarised): from 87 s (bands at 28 k-points) to 3.5 min (bands at 320 k-points) on 16 vCPUs (AMD EPYC), summing to 10 min.", "BoltzTraP2, band interpolation and Boltzmann transport (24 atoms, 12 bands, 57 irreducible k-points): 6 s on 4 vCPUs (AMD EPYC).", "Together these used 2.7 vCPU-hours."]}}